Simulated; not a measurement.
{"material": "amorphous In₇₈Al₁₃Mg₉ oxide", "nominal_atomic_percent": {"Al": 5.3, "In": 31.77, "Mg": 3.67, "O": 59.27}, "how_its_cells_were_made": "The learned potential PET-MAD-S 1.6 cooled 6 melts of about 100 atoms (starting temperature 3100 to 3600 K) at 68 to 210 K/ps, with its pressure corrected to DFT's, to 45% of their starting temperature, and then to 300 K in a few ps. VASP, in r²SCAN+rVV10 without spin, then relaxed each glass's atoms and volume at 0 K. Springs kept the hot anions from pairing. So fast a quench leaves more disorder than a real glass has, and the composition may really crystallise or unmix.", "cell": "Number 4 of 6. One cell's values scatter about the glass's.", "atoms_in_the_cell": {"Al": 5, "In": 33, "Mg": 4, "O": 61}, "structure": {"method": "A learned potential's quench, last relaxed in r²SCAN+rVV10 by our DFT code.", "cubic_cell_side_angstrom": 11.114, "positions_angstrom": {"Al": [[2.61, 5.18, 10.3], [9.75, 6.41, 3.92], [9.98, 1.26, 0.73], [6.07, 10.12, 3.01], [7.92, 9.97, 0.39]], "In": [[5.38, 5.6, 0.42], [9.33, 10.02, 3.42], [3.54, 9.56, 6.87], [3.77, 1.42, 3.78], [10.91, 5.8, 9.91], [6.79, 6.06, 8.36], [0.6, 0.97, 3.22], [4.95, 4.46, 5.17], [8.84, 0.49, 6.06], [7.73, 3.48, 6.49], [7.29, 2.2, 2.97], [3.33, 10.34, 1.22], [1.67, 6.91, 1.83], [2.96, 6.36, 7.07], [4.39, 7.87, 3.92], [1.1, 0.42, 9.53], [5.06, 1.05, 6.6], [4.98, 3.5, 9.04], [10.54, 4.22, 1.46], [2.11, 3.3, 7.44], [2.41, 2.83, 0.94], [10.99, 9.06, 0.48], [3.38, 7.99, 10.32], [0.83, 8.59, 4.87], [7.35, 8.26, 5.75], [7.12, 5.45, 3.07], [0.91, 8.4, 8.24], [10.37, 5.8, 6.87], [1.49, 4.1, 4.22], [10.23, 2.55, 8.39], [7.6, 0.74, 9.12], [7.79, 3.44, 11.02], [4.24, 0.41, 9.54]], "Mg": [[5.86, 8.9, 9.05], [8.82, 6.75, 0.87], [8.97, 9.05, 8.93], [1.36, 0.47, 6.06]], "O": [[3.07, 3.2, 2.87], [1.0, 7.03, 6.52], [5.13, 5.92, 3.75], [8.46, 5.21, 7.39], [0.99, 5.09, 2.54], [10.43, 8.02, 3.52], [8.49, 0.49, 0.11], [8.84, 9.6, 5.42], [10.54, 10.83, 1.67], [2.8, 4.59, 5.83], [5.84, 1.69, 9.86], [10.16, 7.3, 8.51], [1.37, 9.64, 6.56], [4.51, 9.73, 10.66], [3.9, 3.97, 10.88], [1.97, 8.83, 0.72], [1.2, 4.29, 10.96], [7.11, 3.79, 4.46], [9.56, 2.46, 6.41], [1.36, 2.13, 4.87], [7.25, 8.02, 7.8], [7.23, 9.87, 9.89], [7.04, 1.47, 6.9], [3.43, 0.13, 5.59], [0.06, 10.66, 4.57], [9.31, 5.0, 10.95], [8.99, 8.59, 0.08], [6.88, 6.63, 1.35], [9.21, 5.56, 2.49], [10.78, 1.65, 10.29], [0.02, 9.7, 9.62], [6.47, 4.69, 9.93], [4.21, 7.66, 5.99], [2.3, 7.75, 3.62], [2.72, 0.98, 11.05], [7.57, 9.82, 2.13], [9.12, 10.91, 8.03], [0.23, 4.39, 8.15], [5.78, 4.53, 7.16], [4.68, 9.23, 2.35], [3.81, 2.12, 7.99], [3.06, 8.08, 8.27], [9.01, 2.63, 1.47], [2.63, 10.6, 8.64], [4.82, 2.47, 5.15], [5.25, 10.41, 7.83], [10.72, 5.3, 4.9], [3.34, 6.33, 0.56], [6.0, 9.25, 4.56], [8.14, 6.69, 4.63], [0.38, 2.27, 1.66], [2.48, 0.23, 2.74], [3.17, 4.82, 8.56], [8.63, 0.9, 3.93], [5.3, 7.06, 9.69], [1.67, 6.65, 9.7], [8.32, 2.73, 9.14], [5.68, 0.74, 2.96], [0.93, 1.6, 7.71], [10.97, 6.95, 0.73], [6.55, 3.78, 1.64]]}}, "density": {"method": "The volume that VASP's r²SCAN+rVV10 gave after the learned potential's quench.", "known_error": "It was 4% from the measured density (root mean square) in 45 oxide glasses and dense films.", "g_per_cm3": 6.04}, "thermal_conductivity": {"method": "Calculated by the harmonic theory of Allen and Feldman, in r²SCAN+rVV10 without spin, by our plane-wave PAW DFT code. That relaxed the cell's atoms again at its volume, to 0.003 eV/Å, and found its force constants by perturbation theory, at 500 eV and Γ. They were interpolated to 4×4×4 wavevectors, with the long-ranged forces of the Born charges. A mode's diffusivity sums its couplings to the others by the heat flux, and we gave that sum's delta function a Gaussian's standard deviation of 1 meV, which is four spacings of the lower half of the modes. The modes have Bose–Einstein statistics, and the structure is frozen at every temperature. Anharmonicity, the long free paths of sound waves, any electrons' heat and a film's interfaces are left out.", "known_error": "It usually reads low, and it failed its check on films. For about 55 bulk oxide glasses at room temperature, it gave a median 0.8 of the measured value, and 0.65 to 1.1 for eight in ten. About a quarter of those were measured as diffusivities, which we multiplied by our own heat capacities. For 19 oxide and nitride films the median was 0.8 too, but that range was 0.5 to 1.6, and it predicted the changes between one laboratory's films no better than assuming none. In–Zn and In–Ga–Zn oxides read 0.45 to 0.75, and no oxide of Hf or Zr could be checked. Other temperatures are nearly unchecked, and the cold values can be much lower still, as Si₃N₄'s was at 100 K.", "at_300_k_w_per_m_k": 0.723, "along_x_y_and_z_at_300_k_w_per_m_k": [0.729, 0.738, 0.703], "by_temperature_w_per_m_k": {"100 K": 0.403, "150 K": 0.53, "200 K": 0.619, "250 K": 0.681, "300 K": 0.723, "400 K": 0.775, "500 K": 0.802, "600 K": 0.819}}, "dielectric_response": {"method": "Perturbation theory in r²SCAN+rVV10 by our DFT code, on a shifted 2×2×2 mesh, with the ions' part from the harmonic modes at Γ. One soft mode can dominate that part in a cell.", "known_error": "These weren't themselves checked against measurements. In 356 oxide cells both constants were a median 2% above those of a method in VASP, whose static constant erred by about 25% against measured oxides. That one was 1.6 to 1.8 times too high for five of nine films with much La or Zr, and only 0.4 to 0.6 of the four highest measured constants, those of Nb₂O₅, SrTa₂O₆, LaLuO₃ and a bismuth borate.", "electronic_dielectric_constant": 4.09, "static_dielectric_constant": 13.4, "mean_born_charges_e": {"Al": 2.72, "In": 3.15, "Mg": 2.15, "O": -2.07}}, "notes_on_the_results": {"remarks": ["1 of the 6 melts showed Bragg peaks at first, and ended amorphous only when cooled again, faster."]}, "run_times": ["r²SCAN+rVV10 relaxation, perturbation theory with a field and Allen–Feldman sums in our DFT code (103 atoms): 780 s on 16 vCPUs (AMD EPYC)."]}